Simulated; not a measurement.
{"material": "amorphous Al₅₅Zr₂₈Hf₁₇ oxynitride with 37% N", "family": "amorphous high-κ oxides", "design": {"base": "Al", "second": "Zr", "second_percent": 28, "third": "Hf", "third_percent": 17, "fourth": null, "fourth_percent": 0, "nitrogen": 37}, "nominal_atomic_percent": {"Al": 22.4, "Hf": 6.92, "N": 21.93, "O": 37.35, "Zr": 11.4}, "method": "One cell of this glass, which learned potentials quenched from the melt and DFT then relaxed. One cell's values scatter about the glass's. Springs kept the hot anions from pairing. So fast a quench leaves more disorder than a real glass has, and the composition may really crystallise or unmix. VASP then calculated the cells in r²SCAN+rVV10 at one k-point, without spin. A cell counts as relaxed if no force is over 0.15 eV/Å. A learned potential proposes how the ions follow a strain or a field, and directions in which it slides are pinned. That can leave one cell's modulus a fifth too high. The moduli are Voigt's averages, an upper bound. Neighbours are counted within 1.32 times the cation's usual distance to its three nearest anions, and their means are over the cations. The mean bond length averages each kind of bond's median. The formation energy is from the elements' crystals and molecules, whose runs had their own cutoff and k-meshes, with no correction. The electrons' responses are plain r²SCAN's. The spectrum is of independent electrons on a finer mesh, with the empty bands raised by HSE06's shift. Tauc's line is fitted where α is 30,000 to 200,000 per cm, and no gap is given where it ends well below the cells' lowest transitions. The index is at 633 nm, from ε∞ in a finite field, with that spectrum's dispersion.", "check_against_measurements": {"summary": "Against measurements on dense films and bulk glasses of oxides and oxynitrides, this method's mean error, and its root-mean-square error in a change, were: density 1% low and 5% (45 cases); Young's modulus 18% low and 21% (29 cases); index 1% high and 3% (34 cases); dielectric constant κ 3% low and 37% (76 cases); Tauc gap 13% low and 23% (31 cases, and 1 with no value). Over amorphous materials of all sorts, they were 1% high and 2% for 50 bond lengths, and 1% high and 13% for 53 coordination numbers. No formation energy or thermal conductivity was compared.", "properties": {"density": {"bar": "met", "least_change_taken_as_resolved": "12%"}, "Young's modulus": {"bar": "missed, with an error in a change of 21% (23% among films), against a bar of 11% and 64% for predicting no change", "least_change_taken_as_resolved": "26%"}, "refractive index": {"bar": "missed, with an error in a change of 4.1% among films, against a bar of 3.5% and 19% for predicting no change", "least_change_taken_as_resolved": "7%"}, "dielectric constant κ": {"bar": "missed, with an error in a change of 37% (45% among films), against a bar of 15% and 90% for predicting no change", "least_change_taken_as_resolved": "57%"}, "Tauc gap": {"bar": "missed, with an error in a change of 23%, against a bar of 9% and 39% for predicting no change", "least_change_taken_as_resolved": "26%"}, "mean bond length": {"bar": "missed, with an error in a change of 2.7% among films, against a bar of 2% and 22% for predicting no change", "least_change_taken_as_resolved": "4%"}, "mean coordination number": {"bar": "missed, with an error in a change of 13% (15% among films), against a bar of 10% and 69% for predicting no change", "least_change_taken_as_resolved": "17%"}}}, "atoms_in_the_cell": {"Al": 23, "Hf": 7, "N": 23, "O": 38, "Zr": 12}, "density_g_per_cm3": 5.157, "youngs_modulus_gpa": 155.493, "mean_coordination": 4.952, "mean_bond_length_angstrom": 1.995, "formation_energy_ev_per_atom": -2.629, "static_dielectric_constant": 17.056, "refractive_index": 2.165, "tauc_gap_ev": 3.393, "bulk_modulus_gpa": 137.983, "shear_modulus_gpa": 59.25, "electronic_dielectric_constant": 4.464, "hse06_gap_between_levels_at_gamma_ev": 3.453, "failures": [], "structure_from_the_learned_potential": {"cubic_cell_side_angstrom": 10.791, "positions_angstrom": {"Al": [[0.361, 9.39, 4.354], [8.018, 6.372, 8.12], [7.782, 9.328, 7.965], [2.199, 0.375, 3.269], [5.47, 3.768, 6.554], [10.013, 2.995, 1.234], [3.14, 8.831, 2.711], [4.488, 2.416, 0.764], [5.094, 10.295, 1.454], [4.821, 5.468, 0.653], [8.491, 10.77, 5.367], [6.096, 3.927, 9.289], [7.846, 5.59, 0.368], [6.092, 7.424, 2.463], [6.271, 0.649, 9.623], [0.063, 7.659, 7.075], [3.275, 0.247, 8.681], [7.789, 1.794, 7.517], [1.764, 2.896, 10.086], [5.951, 9.588, 4.174], [3.181, 5.36, 5.2], [8.317, 7.821, 3.766], [1.315, 9.095, 9.427]], "Hf": [[2.77, 8.695, 6.177], [10.584, 7.947, 1.188], [6.596, 1.936, 3.343], [0.334, 4.33, 6.73], [8.068, 4.742, 5.139], [4.788, 8.397, 9.202], [2.688, 2.146, 6.137]], "N": [[6.745, 7.895, 8.623], [6.346, 6.244, 1.146], [9.496, 9.624, 0.69], [7.804, 10.322, 9.582], [3.405, 5.176, 1.781], [8.656, 1.326, 4.071], [5.065, 10.543, 8.553], [7.821, 9.451, 4.376], [3.805, 7.415, 7.568], [0.358, 3.31, 2.606], [4.977, 8.847, 2.764], [4.998, 9.089, 5.721], [1.852, 8.003, 1.784], [7.436, 0.078, 6.853], [2.582, 4.263, 6.612], [0.632, 2.239, 6.351], [2.828, 0.081, 6.809], [6.951, 2.313, 9.094], [9.531, 4.927, 7.819], [2.388, 1.95, 4.138], [7.44, 5.12, 9.424], [9.514, 1.665, 8.245], [10.03, 4.085, 5.01]], "O": [[2.957, 9.578, 9.661], [9.053, 6.222, 3.949], [4.72, 2.209, 6.42], [4.795, 2.572, 2.475], [1.987, 4.635, 9.759], [5.708, 0.599, 4.49], [6.581, 7.049, 4.15], [9.151, 1.45, 1.279], [4.934, 4.99, 5.38], [2.376, 1.78, 8.857], [9.155, 7.983, 7.599], [5.605, 9.101, 0.189], [0.693, 8.003, 5.435], [1.079, 6.228, 7.374], [1.121, 8.968, 7.668], [6.755, 0.249, 2.088], [2.7, 2.513, 0.762], [1.919, 4.965, 4.05], [7.66, 8.359, 2.117], [8.834, 4.15, 0.666], [10.014, 8.586, 3.201], [4.947, 4.506, 8.075], [0.007, 2.73, 10.426], [0.212, 5.888, 1.508], [3.307, 10.601, 2.029], [10.287, 10.461, 5.722], [8.943, 6.991, 0.154], [7.226, 6.051, 6.52], [2.272, 9.573, 4.192], [7.208, 3.223, 6.444], [3.465, 7.077, 4.981], [0.422, 10.623, 9.457], [7.173, 3.808, 3.7], [5.082, 3.844, 10.721], [0.384, 0.175, 3.261], [0.782, 7.651, 10.171], [3.936, 6.565, 10.192], [5.133, 0.915, 0.207]], "Zr": [[10.628, 2.073, 4.338], [5.214, 0.162, 6.541], [7.634, 8.566, 0.01], [9.026, 3.644, 9.273], [2.15, 6.31, 0.663], [3.007, 5.555, 8.224], [5.447, 7.078, 6.002], [2.617, 3.458, 2.645], [9.483, 0.532, 10.253], [0.325, 0.546, 7.447], [8.753, 10.437, 2.523], [0.038, 5.24, 3.412]]}}, "structure_relaxed_by_dft": {"cubic_cell_side_angstrom": 10.784, "positions_angstrom": {"Al": [[0.367, 9.371, 4.342], [7.995, 6.384, 8.127], [7.784, 9.332, 7.971], [2.19, 0.374, 3.255], [5.474, 3.763, 6.54], [10.003, 3.007, 1.237], [3.142, 8.818, 2.726], [4.474, 2.407, 0.76], [5.083, 10.291, 1.456], [4.808, 5.452, 0.64], [8.477, 10.755, 5.371], [6.082, 3.92, 9.277], [7.833, 5.592, 0.367], [6.087, 7.417, 2.45], [6.276, 0.653, 9.615], [0.052, 7.643, 7.058], [3.282, 0.244, 8.678], [7.79, 1.799, 7.501], [1.758, 2.882, 10.082], [5.943, 9.591, 4.169], [3.171, 5.354, 5.2], [8.308, 7.816, 3.762], [1.312, 9.084, 9.405]], "Hf": [[2.765, 8.675, 6.179], [10.556, 7.944, 1.182], [6.6, 1.941, 3.338], [0.329, 4.301, 6.754], [8.074, 4.748, 5.146], [4.782, 8.381, 9.211], [2.695, 2.135, 6.128]], "N": [[6.764, 7.905, 8.66], [6.329, 6.233, 1.138], [9.49, 9.634, 0.7], [7.813, 10.338, 9.583], [3.391, 5.179, 1.77], [8.649, 1.319, 4.08], [5.073, 10.531, 8.553], [7.804, 9.447, 4.371], [3.827, 7.401, 7.556], [0.354, 3.321, 2.613], [4.977, 8.843, 2.764], [5.003, 9.081, 5.714], [1.845, 7.993, 1.798], [7.435, 0.077, 6.861], [2.576, 4.254, 6.606], [0.639, 2.219, 6.334], [2.838, 0.069, 6.811], [6.949, 2.318, 9.076], [9.505, 4.942, 7.817], [2.379, 1.946, 4.134], [7.42, 5.12, 9.418], [9.515, 1.686, 8.235], [10.042, 4.096, 5.025]], "O": [[2.958, 9.552, 9.635], [9.056, 6.231, 3.969], [4.727, 2.206, 6.416], [4.795, 2.574, 2.471], [1.97, 4.616, 9.743], [5.708, 0.605, 4.489], [6.58, 7.04, 4.137], [9.131, 1.465, 1.296], [4.919, 4.972, 5.366], [2.402, 1.785, 8.857], [9.148, 7.987, 7.588], [5.602, 9.092, 0.201], [0.691, 7.978, 5.414], [1.075, 6.215, 7.363], [1.121, 8.947, 7.65], [6.75, 0.257, 2.088], [2.684, 2.508, 0.769], [1.937, 4.956, 4.036], [7.658, 8.342, 2.112], [8.835, 4.162, 0.656], [10.002, 8.584, 3.19], [4.941, 4.501, 8.058], [0.007, 2.705, 10.431], [0.21, 5.89, 1.509], [3.309, 10.594, 2.029], [10.27, 10.426, 5.71], [8.93, 6.993, 0.138], [7.212, 6.052, 6.525], [2.268, 9.575, 4.197], [7.211, 3.222, 6.434], [3.459, 7.071, 4.968], [0.424, 10.609, 9.436], [7.192, 3.811, 3.699], [5.061, 3.828, 10.701], [0.381, 0.164, 3.249], [0.779, 7.651, 10.17], [3.935, 6.568, 10.182], [5.135, 0.912, 0.208]], "Zr": [[10.626, 2.08, 4.323], [5.211, 0.159, 6.543], [7.623, 8.578, 0.006], [9.005, 3.659, 9.266], [2.138, 6.32, 0.666], [3.003, 5.541, 8.217], [5.44, 7.059, 5.962], [2.627, 3.458, 2.642], [9.502, 0.543, 10.272], [0.298, 0.533, 7.425], [8.746, 10.431, 2.537], [0.056, 5.264, 3.426]]}}, "run_times": ["melt and quench on the learned potential PET-MAD-S 1.6 (with VASP's single points, to correct its pressure), 6 runs (98 to 103 atoms): 5,590 to 6,085 s each on 4 vCPUs (AMD EPYC).", "r²SCAN+rVV10 relaxation in VASP, 6 runs (98 to 103 atoms): 225 to 443 s each on 16 vCPUs (AMD EPYC, Intel Xeon).", "r²SCAN response to a field in VASP, 4 runs (98 to 103 atoms): 1,188 to 1,654 s each on 16 vCPUs (AMD EPYC).", "r²SCAN+rVV10 force constants in VASP, 4 runs (98 to 103 atoms): 454 to 586 s each on 16 vCPUs (AMD EPYC, Intel Xeon).", "r²SCAN+rVV10 elastic constants in VASP, 6 runs (98 to 103 atoms): 639 to 1,092 s each on 16 vCPUs (AMD EPYC, Intel Xeon).", "HSE06 levels in VASP, 4 runs (98 to 103 atoms): 170 to 267 s each on 16 vCPUs (AMD EPYC, Intel Xeon).", "r²SCAN optical spectrum in VASP, 4 runs (98 to 103 atoms): 413 to 584 s each on 16 vCPUs (AMD EPYC, Intel Xeon)."]}